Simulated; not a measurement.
{"formula": "InGa3N4", "space_group": "P-43m", "property": "point defect", "of": {"defect": "interstitial N"}, "method": {"name": "r²SCAN supercell at one k-point, searched from several starting structures in PBEsol, relaxed in VASP, given its energies by single points in our DFT code, corrected for its size, and set against HSE06's band edges", "program": "VASP 6.6.1 for the supercells' structures, with our DFT code for their energies, our DFT code for the band edges and the permittivity, and pydefect 0.10.1 for the correction", "known_error": "This sort of defect wasn't checked systematically, but donors' levels deeper than 0.1 eV were 0.4 eV from measured ones on average, and anion vacancies' 0.6 eV; formation energies were 0.5 eV off for Schottky and Frenkel pairs, nearly all in halides, and a like calculation of neutral oxygen vacancies was 0.8 eV off. All those tests but the oxygen vacancies' had VASP's energies for the supercells, and not our DFT code's. The cells weren't relaxed again in our DFT code, which would usually change the energies only slightly. A capture's relaxation and emission peak are more sensitive to that."}, "notes": ["The remaining notes are on the crystal's structure and ground state.", "The gap in r²SCAN is typically 20 to 30% too narrow, by our tests."], "caution": "Some of these results are doubtful; see the notes after them.", "structure": {"cell": {"a": 4.623}, "sites": [["In", "1a", 0, 0, 0], ["Ga", "3c", 0, 0.5, 0.5], ["N", "4e", 0.2645, 0.2645, 0.2645]], "relaxed_in": "r²SCAN", "starting_structure": "a calculated one from the Alexandria database"}, "values": {"host_band_gap_eV": 2.14, "stable_charges": [3, 2, 1, 0], "further_charges_may_be_stable": true, "transition_levels": [{"charges": "+3/+2", "above_valence_band_eV": 0.12, "below_conduction_band_eV": 2.03}, {"charges": "+2/+1", "above_valence_band_eV": 0.75, "below_conduction_band_eV": 1.39}, {"charges": "+1/0", "above_valence_band_eV": 1.67, "below_conduction_band_eV": 0.47}], "formation_energy_with_fermi_level_at_valence_band_top_eV": {"+3": 1.77, "+2": 1.88, "+1": 2.63, "0": 4.3, "-1": 6.72}, "formation_energy_with_fermi_level_in_mid_gap_eV": 3.7, "growth_for_these_energies": {"chemical_potentials_from_elements_at_0_K_eV": {"N": -0.2}, "in_equilibrium_with": ["the phases into which the crystal would decompose, in its place", "elemental In", "solid InN from the Materials Project"]}, "unpaired_electrons": {"+3": 0, "+2": 1, "+1": 2, "0": 1}, "capture_of_a_carrier": {"charge_before": 2, "captures": "electron", "zero_phonon_line_eV": 1.39, "relaxation_energy_eV": null, "mean_phonon_energy_meV": null, "huang_rhys_factor": null, "classical_barrier_to_nonradiative_capture_eV": null, "emission_peak_if_radiative_eV": null, "emission_width_at_300_K_eV": null}}, "ground_state": {"method": "r²SCAN", "program": "our DFT code", "energy_above_hull_meV_per_atom": 55, "magnetic_order": "none"}, "notes_on_the_results": {"notes": ["Charges from +3 to −3 were calculated, in a supercell of 72 atoms whose images lie 10.3 Å apart. There, at one mean-value k-point, away from Γ, VASP relaxed 25 defect structures with PBEsol, and then, with r²SCAN, the best at each charge that the defect held. A relaxation stops, often at its first step in the second functional, once it is predicted to gain under 4 meV more in the first or 8 meV in the second, and that gain is counted. One that runs out of steps may have up to 50 meV left. The size correction (after Kumagai and Oba) uses a static permittivity of 11.0.", "Aligned by the mean electrostatic potential, HSE06's valence-band top lies 0.53 eV below r²SCAN's, and its conduction-band bottom 0.24 eV above r²SCAN's, whose gap is 1.37 eV with the supercell's settings. Unless it is said below, a deep level stays put while those edges move, so its depth changes by that edge's shift.", "The formation energies and levels are from single points in our DFT code with r²SCAN, at the same k-point, on the structures that VASP relaxed: the perfect cell's and the defect's at charges of +3, +2, +1, 0, −1, −2 and −3. The elements' energies are our DFT code's too, as the chemical potentials are. The structures, the spins, the orbitals that decide which states count and the relaxation that follows a capture are VASP's. So are r²SCAN's own gap and band edges above.", "No negative state was found to be stable in the gap (though the crossing (0/−1) lies only 0.28 eV inside the conduction band).", "At a charge of 0, with one unpaired electron and 84% of the atoms' spin on two N, it has 1 N at 1.41 Å, and one N atom has moved 0.7 Å away from it. At a charge of +1, with two unpaired electrons and 78% of the atoms' spin on two N, it has 1 N at 1.31 Å. At a charge of +2, with one unpaired electron and 73% of the atoms' spin on two N, it has 1 N at 1.21 Å. At a charge of +3, it has 1 N at 1.16 Å.", "By these energies the crystal can't form from N₂ at 1000 K and 1 bar (−1.03 eV for N), so, of the growths that its competing phases allow, the one that needs the least of that gas is taken, whether or not it is the best. These energies put the crystal 55 meV per atom above its competing phases of other formulas, so it is taken as level with them, which narrows the chemical potentials' range or fixes them. From its element at 0 K, whatever else that would form, it costs 0.20 eV less.", "At a charge of +2 the defect can capture an electron from the conduction-band bottom, which frees 1.39 eV. The energy that the atoms then give to phonons is too sensitive to the small forces that were left on the initial structure, so it isn't given, and nor is what follows from it. Any error in HSE06's gap passes into these energies.", "That near the valence-band top, and at so high a charge, (+3/+2) may not lie in the gap at all, given the error of the correction for the cell's size. The search stops at a charge of +3, though the defect has more electrons to lose. So a level may be missing, and the formation energy too high where the Fermi level is low.", "With the Fermi level at the valence-band top, the formation energy is 12.29 eV at a charge of −2 and 15.14 eV at −3. By these runs those charges are never stable, and in a larger cell the defect may not keep them.", "No growth is in equilibrium with so unstable a crystal. Its own atoms' chemical potentials are on average 0.05 eV higher than those that are used, and one element's may be many times that, which would shift the formation energies, but not the levels.", "The size correction reaches 1.8 eV, so the energy at a charge of +3 is less sure. The level (+3/+2) lies inside r²SCAN's own valence band, and would leave the gap if it moved with that edge to HSE06's. Each charge's spin was chosen at a k-point that splits degenerate levels, and in PBEsol unless another came close there, so a higher one may be the true one. Only its likeliest places were calculated, so a lower one may have been missed. Only the nearest neighbours are listed, so longer bonds may be left out."]}, "run_times": {"this_property": ["Our DFT code, r²SCAN single point, 9 runs: from 5 s (8 atoms, 5×5×5 k-mesh) to 91 s (73 atoms, 1 k-point, spin-polarised, charged cell) on 4 vCPUs (Intel Xeon), summing to 8.9 min.", "Our DFT code, HSE06 single point (8 atoms, 128 k-points): 11 s on 16 vCPUs (AMD EPYC).", "Our DFT code, r²SCAN single point with band energies (8 atoms, 256 k-points, bands at 4 k-points): 3 s on 4 vCPUs (Intel Xeon 6975P-C).", "Our DFT code, r²SCAN DFPT Γ-point phonons, permittivity and Born charges with their ground state (8 atoms, 256 k-points, further k-points of its own for the field's response): 55 s on 4 vCPUs (Intel Xeon 6975P-C).", "pydefect, finite-size charge corrections, 31 runs: 2 to 3 s each on 4 vCPUs (AMD EPYC), summing to 63 s.", "Its runs, timed or not, include those on the perfect crystal, and any on an element, but not those behind its hull of competing phases."]}}